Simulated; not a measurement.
{"formula": "Ti2MnPt2CuAl2", "space_group": "P-4m2", "property": "relaxed structure and formation energy", "method": {"name": "r²SCAN", "program": "dft", "known_error": "On magnetic metals in our tests, it missed measured formation enthalpies by 0.08 eV per atom and volumes by 2% on average. Its competing phases and elements may have used any of our builds. Put on one zero, their energies agreed within 0.13 meV per atom in nine of ten, but about one magnetic run in fifty ended in another state."}, "notes": ["A learned potential took the relaxation's first steps, and DFT finished it. No distortion of lower symmetry was looked for, except any that an order of spins or orbitals brings, so the crystal may be unstable against one.", "The values with spin–orbit coupling rest on a further run, with no atom moved and the spins started along c. All the others leave it out.", "The hull is built from a list of measured and predicted phases of these elements, in the same method. Most of those were relaxed by a learned potential and then loosely by DFT, which in a few left the potential's cell as it was.", "In our tests the cohesive energies of 22 transition metals missed by 0.4 eV per atom on average, and a compound carries its elements' errors in proportion.", "The states at the Fermi level are averaged over about 0.1 eV.", "A label such as Pt1 counts that element's sites, in the structure's order.", "Our list of phases has no other structure of this formula, so none was compared.", "r²SCAN can give a metal moments that are too large, or that the real one lacks, and can choose the wrong order."], "values": {"formation_energy_eV_per_atom": -0.744, "energy_above_hull_meV_per_atom": 30, "cohesive_energy_eV_per_atom": 5.12, "band_gap_eV": 0.0, "states_at_fermi_level_per_eV_per_atom": 0.51, "unenhanced_sommerfeld_coefficient_mJ_per_K2_per_mol_of_atoms": 1.2, "density_g_per_cm3": 9.44, "volume_Å3_per_atom": 14.48, "magnetic_order": "antiferromagnetic", "kind_of_order_is_decided_in_this_method": true, "net_moment_μB_per_formula_unit": 0.0, "formation_energy_with_spin_orbit_eV_per_atom": -0.742, "band_gap_with_spin_orbit_eV": 0.0, "states_at_fermi_level_with_spin_orbit_per_eV_per_atom": 0.5, "dimensions_of_bonding": 3, "is_polar": false, "nearest_neighbours_Å": {"Cu–Al": 2.64, "Pt–Al": 2.64, "Ti–Pt": 2.65, "Ti–Mn": 2.67}, "neighbours": {"Ti": "4 Pt (2 at 2.65 and 2 at 2.67 Å), 2 Cu at 2.65 Å, 2 Mn at 2.67 Å and 6 Al (1 at 3.03, 4 at 3.07 and 1 at 3.13 Å)", "Mn": "4 Ti at 2.67 Å, 4 Al at 2.68 Å and 6 Pt (4 at 3.07 and 2 at 3.08 Å)", "Pt1": "4 Ti at 2.67 Å, 4 Al at 2.68 Å, 4 Mn at 3.07 Å and 2 Cu at 3.08 Å", "Pt2": "4 Al at 2.64 Å, 4 Ti at 2.65 Å, 4 Cu at 3.07 Å and 2 Mn at 3.08 Å", "Cu": "4 Al at 2.64 Å, 4 Ti at 2.65 Å and 6 Pt (4 at 3.07 and 2 at 3.08 Å)", "Al": "4 Pt (2 at 2.64 and 2 at 2.68 Å), 2 Cu at 2.64 Å, 2 Mn at 2.68 Å and 6 Ti (1 at 3.03, 4 at 3.07 and 1 at 3.13 Å)"}, "lowest_mixture_of_other_formulas": [{"formula": "TiPtAl", "space_group": "P-62c", "share_of_atoms": 0.562, "formation_energy_eV_per_atom": -0.994, "structure_is_by_analogy": true}, {"formula": "TiPtCuAl", "space_group": "F-43m", "share_of_atoms": 0.25, "formation_energy_eV_per_atom": -0.77, "structure_is_from": "OQMD"}, {"formula": "Mn2Cu", "space_group": "I4/mmm", "share_of_atoms": 0.188, "formation_energy_eV_per_atom": -0.118, "structure_is_from": "our own calculations"}], "energy_above_that_mixture_meV_per_atom": 30}, "structure": {"cell": {"a": 4.336, "c": 6.161}, "sites": [["Ti", "2g", 0, 0.5, 0.2527], ["Mn", "1a", 0, 0, 0], ["Pt", "1b", 0.5, 0.5, 0], ["Pt", "1d", 0, 0, 0.5], ["Cu", "1c", 0.5, 0.5, 0.5], ["Al", "2g", 0, 0.5, 0.7449]], "relaxed_in": "r²SCAN", "before_relaxation": {"source": "a calculated one from the Open Quantum Materials Database", "space_group": "P-4m2", "cell": {"a": 4.31, "c": 6.125}, "sites": [["Ti", "2g", 0, 0.5, 0.2444], ["Mn", "1a", 0, 0, 0], ["Pt", "1b", 0.5, 0.5, 0], ["Pt", "1d", 0, 0, 0.5], ["Cu", "1c", 0.5, 0.5, 0.5], ["Al", "2g", 0, 0.5, 0.7495]]}}, "notes_on_the_results": {"notes": ["The formation energy is relative to ω-Ti (lower in r²SCAN than its usual form), antiferromagnetic δ-Mn (lower in r²SCAN than its usual form), fcc Pt, fcc Cu and fcc Al."]}, "run_times": {"relaxation_and_ground_state": ["The learned potential PET-OMat, first guess at the structure, which DFT may not use (8 atoms): 9 s on 4 vCPUs (AMD EPYC).", "r²SCAN single point, 8 runs (spin-polarised): from 13 s (8 atoms, 96 k-points) to 50 s (16 atoms, 128 k-points, light settings) on 4 vCPUs (AMD EPYC), summing to 4.2 min.", "r²SCAN single point (16 atoms, 392 k-points, spin-polarised): 25 s on 16 vCPUs (AMD EPYC).", "r²SCAN relaxation, 2 runs (spin-polarised): 20 s (8 atoms, 360 k-points, 7 steps) and 26 s (16 atoms, 180 k-points, 5 steps) on 16 vCPUs (AMD EPYC).", "r²SCAN single point with band energies (16 atoms, 392 k-points, bands at 113 k-points, spin-polarised): 37 s on 16 vCPUs (AMD EPYC).", "r²SCAN single point with density of states (16 atoms, 5×5×5 k-mesh, 10×10×10 k-mesh for the density of states, spin-polarised): 34 s on 16 vCPUs (AMD EPYC).", "r²SCAN+SOC single point with density of states (16 atoms, 5×5×5 k-mesh, 10×10×10 k-mesh for the density of states): 60 s on 16 vCPUs (AMD EPYC).", "Together these used 71 vCPU-minutes."]}}